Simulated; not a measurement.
{"formula": "BaSnTe3", "space_group": "C2/m", "property": "refractive index and optical absorption", "method": {"name": "r²SCAN+rVV10 by independent particles, moved to HSE06's gap, without excitons, local fields, phonons or spin–orbit coupling", "program": "dft", "known_error": "In our tests on 54 crystals with direct gaps over 1.2 eV, it missed the refractive index measured below the gap by 3% on average, while Abbe numbers were about a quarter too high, and absorption near the edge was often only half the measured."}, "notes": ["If p, d or f levels of Te form a band edge, spin–orbit coupling mixes them, which can brighten a weak or forbidden transition, though not one that parity forbids, and can shrink the spread between polarisations.", "The onsets share the error of HSE06's gap. In our tests on 150 semiconductors to which it gave 1 to 4 eV, HSE06 missed the measured gap by 0.3 eV on average, and was up to about 1 eV too narrow in ionic ones.", "The remaining notes are on the crystal's structure and ground state.", "Without spin–orbit coupling, a narrow gap in r²SCAN+rVV10 of a compound of Sb, Te, Hg or Tl can be too wide as well as too narrow."], "caution": "Some of these results are doubtful; see the notes after them.", "values": {"refractive_index_at_long_wavelengths": 3.06, "electronic_permittivity": 9.38, "refractive_index_at_589_nm": 3.21, "refractive_index_at_589_nm_by_polarisation": {"nearly perpendicular to the bc plane": 3.08, "at 9° from c": 3.3, "along b": 3.33}, "birefringence_at_long_wavelengths": 0.538, "birefringence_at_589_nm": 0.248, "abbe_number": null, "onset_of_direct_absorption_at_1_per_μm_eV": 1.33, "onset_above_band_gap_eV": 0.28, "onset_of_direct_absorption_at_10_per_μm_eV": 1.59, "direct_absorption_at_589_nm_per_μm": 24, "efficiency_of_an_ideal_solar_cell_0.5_μm_thick_by_direct_absorption_percent": 24.6}, "structure": {"cell": {"a": 13.956, "b": 10.715, "c": 5.178, "beta": 90.73}, "sites": [["Ba", "4i", 0.2132, 0, 0.7853], ["Sn", "4g", 0, 0.3204, 0], ["Te", "4i", 0.3934, 0, 0.2721], ["Te", "8j", 0.1427, 0.2099, 0.2839]], "relaxed_in": "r²SCAN+rVV10", "starting_structure": "a calculated one from the Alexandria database"}, "ground_state": {"method": "r²SCAN+rVV10", "program": "dft", "energy_above_hull_meV_per_atom": 97, "magnetic_order": "none"}, "notes_on_the_results": {"notes": ["Every transition is moved up by 0.36 eV, which makes the least direct gap 1.14 eV, as in HSE06. The band gap in HSE06 is 1.04 eV, and without phonons nothing is absorbed between the two.", "The transition across r²SCAN+rVV10's least direct gap, at Γ, is weak: its Kane energy 2|p|²/m is 0.43 eV, as a mean over polarisations. The first transition at that point whose mean Kane energy is 1 eV or more lies 0.15 eV higher.", "Some polarisation reaches 1 per μm at 1.30 eV, and at 1.48 eV all of them do, a spread of 0.18 eV. The first polarisation lies at 13° from a and the last at 23° from c, 79° apart.", "Up to 8 eV, the mean ε₂, smoothed by 0.1 eV, has peaks of 7.7 at 1.9 eV and 10 at 4.2 eV.", "Light of 589 nm lies above the direct gap, so the index there is the real part of a complex one, which we haven't tested and which can change fast with the wavelength. The mean index doesn't rise from 656 nm to 486, where it is 3.55 and 3.02, so it has no Abbe number.", "Sunlight (AM1.5G) offers 46.0 mA/cm² above the band gap of 1.04 eV, of which a film 500 nm thick on a mirror, with no reflection at its front, absorbs 35.8 by direct transitions. With only the radiative loss of a perfect absorber with that gap, a film's efficiency would be 24.6%.", "Spin–orbit coupling, which is left out, narrows the least direct gap by 0.22 eV, and may move the onsets by as much."]}, "run_times": {"this_property": ["HSE06 single point with band energies (10 atoms, 45 k-points, bands at 8 k-points): 31 s on 16 vCPUs (AMD EPYC).", "r²SCAN+rVV10 single point with independent-particle optics (10 atoms, 96 k-points, 24-point k-mesh for the optics, 148 bands, k·p interpolation between the k-points): 92 s on 4 vCPUs (AMD EPYC).", "r²SCAN+rVV10 single point with independent-particle optics (10 atoms, 96 k-points, 1 k-point for the optics, 28 empty bands): 18 s on 16 vCPUs (AMD EPYC).", "Together these used 19 vCPU-minutes."]}}